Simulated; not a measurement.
{"formula": "MgInTiCl6", "space_group": "Cc", "property": "effective masses", "method": {"name": "r²SCAN+U+rVV10 without spin–orbit coupling or phonons, as the bare bands' conductivity masses, averaged over each edge's carriers at 300 K", "program": "The DFT code and BoltzTraP2 26.3.1"}, "notes": ["A carrier's mass is the harmonic mean over directions.", "The distance to the next band is the least at one k-point, among the states within 0.1 eV of the edge.", "A density-of-states mass is that of one band with both spins which would hold as many carriers.", "Spin–orbit coupling on its heavy atoms can change the masses markedly.", "The moments are held in their order, which a real crystal may have lost at 300 K. Another order, even of nearly the same energy, can halve or double a heavy mass.", "These masses can depend strongly on the U, and with the same U two codes differed by a quarter in one of our tests. Real carriers in such a crystal may hop as small polarons, which are left out.", "Coordinates of k are in the reciprocal axes of the conventional cell.", "The remaining notes are on the crystal's structure and ground state.", "In our tests on five chlorides and bromides, the gap in r²SCAN with a U was up to 1.5 eV too narrow.", "r²SCAN+U+rVV10 can choose the wrong magnetic order, or give one to a crystal that really has none.", "A U can give moments to a compound with one d electron that really has none, as it does the metal SrVO₃, and VO₂, whose ions really pair.", "With a U, an order of the d orbitals can distort a crystal far more than it really does."], "caution": "Some of these results are doubtful; see the notes after them.", "values": {"electron_mass_mₑ": 8.9, "electron_masses_by_direction_mₑ": {"along b": 6.7, "at 11° from a": 10, "at 11° from the normal to the ab plane": 12}, "electron_density_of_states_mass_mₑ": 4.0, "effective_density_of_conduction_states_at_300_K_per_cm3": 2e+20, "conduction_bottom_at": "zone-boundary point k = (0, 1, 0)", "distance_to_the_next_conduction_band_of_its_spin_eV": 0.0, "distance_to_the_conduction_bottom_of_the_other_spin_eV": 0.62, "hole_mass_mₑ": 8.5, "hole_masses_by_direction_mₑ": {"along b": 4.8, "at 16° from a": 11, "at 16° from the normal to the ab plane": 19}, "hole_density_of_states_mass_mₑ": 5.3, "effective_density_of_valence_states_at_300_K_per_cm3": 3.1e+20, "valence_top_at": "zone-boundary point k = (0, 1, 0)", "distance_to_the_next_valence_band_of_its_spin_eV": 0.0, "distance_to_the_valence_top_of_the_other_spin_eV": 0.13}, "structure": {"cell": {"a": 6.425, "b": 11.122, "c": 13.59, "beta": 90.03}, "sites": [["Mg", "4a", 0, 0.1651, 0], ["In", "4a", 0.0072, 0.4997, 0.75], ["Ti", "4a", 0.0037, 0.1674, 0.5], ["Cl", "4a", 0.1318, 0.0048, 0.3974], ["Cl", "4a", 0.1872, 0.3121, 0.3948], ["Cl", "4a", 0.1931, 0.3146, 0.8975], ["Cl", "4a", 0.312, 0.1844, 0.6031], ["Cl", "4a", 0.3219, 0.1868, 0.1022], ["Cl", "4a", 0.3783, 0.4971, 0.1052]], "relaxed_in": "r²SCAN+U+rVV10 (U = 1.4 eV on Ti)", "starting_structure": "a calculated one from the Alexandria database"}, "ground_state": {"method": "r²SCAN+U+rVV10", "program": "dft", "energy_above_hull_meV_per_atom": 19, "magnetic_order": "ferromagnetic", "kind_of_order_is_decided_in_this_method": false}, "notes_on_the_results": {"notes": ["The remaining notes are on the crystal's structure and ground state.", "The crystal's relaxation began in space group P-31c with 18 atoms in the primitive cell, and didn't keep that symmetry.", "The magnetic order is undecided, since the lowest states are too close to rank with confidence.", "The gap depends on the order: in r²SCAN+U+rVV10 and on the same k-points, another state, with opposed spins and no net moment, has a gap that is 0.14 eV wider."], "on_the_method": {"known_error": "We have no test on magnets or on bands as narrow as its electrons' and holes', whose masses depend strongly on the functional and the U, and whose real carriers often hop as small polarons."}}, "run_times": {"this_property": ["r²SCAN+U+rVV10 single point with band energies, 5 runs (18 atoms, 80 k-points, spin-polarised): from 80 s (bands at 39 k-points) to 4.2 min (bands at 320 k-points) on 16 vCPUs (Intel Xeon), summing to 12 min.", "BoltzTraP2, band interpolation and Boltzmann transport (18 atoms, 9 bands, 459 irreducible k-points): 4 s on 4 vCPUs (AMD EPYC).", "Together these used 3.3 vCPU-hours."]}}